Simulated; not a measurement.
{"formula": "Zn3Al4", "space_group": "P6/mmm", "property": "optical response and colour of a metal", "method": {"name": "r²SCAN", "program": "dft", "known_error": "In our tests on 21 metals, its reflectance near 633 nm missed the measured one by 4 percentage points in the median, but by 19 to 28 in copper, TiN and AuAl₂, and in an earlier test by 38 in VN."}, "notes": ["The spectrum is that of independent particles, without local fields or spin–orbit coupling. The free electrons' damping isn't calculated, but taken as 0.1 eV. The transitions between bands are smeared by 0.1 eV, and their lifetimes, which would smooth peaks and dips, are left out.", "A reflectance is a flat surface's at normal incidence, and the colour is that of its mirror reflection in daylight. They and ε are means over polarisations. The film is free-standing and has that mean ε, and the sunlight is AM1.5G. The sphere is far smaller than the wavelength, and a value for a range is a mean over photon energy.", "The lowest plasmon is taken as the first energy at which ε₁ rises through zero with an ε₂ under 2, or under 5 if that zero is sharp. The strongest peak of energy loss can lie far higher. Over 8 eV ε₁ often grazes zero, so the plasmon can be many eV wide, and another zero could have counted. Its energy hasn't been tested against measurement."], "structure": {"cell": {"a": 4.933, "c": 5.198}, "sites": [["Zn", "3f", 0.5, 0, 0], ["Al", "2d", "1/3", "2/3", 0.5], ["Al", "2e", 0, 0, 0.258]], "relaxed_in": "r²SCAN", "starting_structure": "a calculated one from the Alexandria database"}, "values": {"unscreened_plasma_energy_of_free_electrons_eV": 9.53, "least_unscreened_plasma_energy_over_polarisations_eV": 9.07, "polarisation_of_plasmon_and_onset": "along c", "lowest_plasmon_eV": 14.43, "interband_onset_eV": null, "reflectance_percent": {"450 nm": 90, "550 nm": 90, "633 nm": 90, "650 nm": 90}, "permittivity_at_633_nm": {"ε1": -54, "ε2": 24}, "interband_ε2": {"0.5 eV": 105, "0.75 eV": 98, "1 eV": 140, "1.25 eV": 90, "1.5 eV": 54, "2 eV": 22, "3 eV": 6.9, "5 eV": 1.3}, "plasmonic_quality_−ε1/ε2_at_633_nm": 2.2, "colour_CIELAB": {"L*": 96, "a*": 0, "b*": 0, "C*": 0}, "sunlight_absorbed_by_an_opaque_piece_percent": 11, "daylight_through_a_10_nm_film_percent": 8, "width_of_hyperbolic_range_eV": 0.0, "absorption_of_a_small_sphere_in_water_um2_per_um3": {"400 to 700 nm": 2.9, "700 to 1350 nm": 0.8}, "mean_interband_ε2_from_800_to_2500_nm": 98}, "ground_state": {"method": "r²SCAN", "program": "dft", "energy_above_hull_meV_per_atom": 104, "magnetic_order": "none"}, "notes_on_the_results": {"notes": ["The free electrons' plasma energy is 9.53 eV (9.1 across c and 10.4 along c). The plasmon is given for light polarised along c, where the crystal conducts best. With the transitions between bands, the lowest plasmon lies at 14.43 eV, where that polarisation's ε₁ rises through zero and ε₂, with the free electrons' part, is 0.31.", "Up to 8 eV, the mean ε₂ of the transitions between bands has a local peak of 140 at 1.0 eV. For light polarised along c, the ε₂ of the transitions between bands is already over 1 at 0.3 eV, the lowest energy that is looked at, so no onset is given. A clear window, in which it stays under 1 just above the plasmon, is looked for only where the plasmon lies under 5 eV.", "The absorption of a small sphere of it in water has no strong, clear peak between 0.5 and 5 eV, but rises to 31 μm² per μm³ by 5 eV. The sphere's plasmon needs ε₁ near −3.5 and a small ε₂."]}, "run_times": {"this_property": ["r²SCAN single point with independent-particle optics (7 atoms, 9×9×9 k-mesh, 62 bands, k·p interpolation between the k-points): 88 s on 4 vCPUs (Intel Xeon)."]}}